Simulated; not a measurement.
{"formula": "YAlGeO5", "space_group": "Pbam", "property": "Seebeck coefficient against doping and temperature", "of": {"carriers": "holes"}, "method": {"name": "Boltzmann equation at a constant relaxation time, on r²SCAN's bands with spin–orbit coupling", "program": "The DFT code and BoltzTraP2 26.3.1", "known_error": "In our only tests with gaps over 1 eV in r²SCAN, on three oxides and TiCoSb, whose gaps reach 2.2 eV, it fell short of all 14 measured coefficients, typically by a third. Our checks add no k-points between the lines that a note describes, so a value can occasionally be off by several times what they show, above all where many bands cross near an edge, as in a supercell."}, "notes": ["Each mass is that of one parabolic band with as many holes and the same conductivity or Seebeck coefficient.", "The values without an axis are for grains of all orientations side by side.", "While one sign of carrier conducts, the coefficient depends on how the relaxation time changes with energy, and not on its length. The second set of values has scattering in proportion to the density of states, which in doped crystals missed measurements by more, nearly always falling short, and sometimes had the wrong sign.", "Doping only moves the Fermi level in the static crystal's bands, which is crude at 10²¹ per cm³. Phonon drag and polarons are left out, and whether the crystal can be so doped or so heated isn't calculated.", "The remaining notes are on the crystal's structure and ground state.", "The gap in r²SCAN is typically 20 to 30% too narrow, by our tests."], "caution": "Some of these results are doubtful; see the notes after them.", "structure": {"cell": {"a": 7.242, "b": 8.335, "c": 5.611}, "sites": [["Y", "4g", 0.1427, 0.3261, 0], ["Al", "4e", 0, 0, 0.2497], ["Ge", "4h", 0.1194, 0.6441, 0.5], ["O", "4f", 0, 0.5, 0.2861], ["O", "4g", 0.1614, 0.0534, 0], ["O", "4h", 0.1542, 0.0693, 0.5], ["O", "8i", 0.1058, 0.7875, 0.2545]], "relaxed_in": "r²SCAN", "starting_structure": "a calculated one from the Materials Project"}, "values": {"net_doping_per_cm3": [1e+18, 1e+19, 1e+20, 1e+21], "seebeck_coefficient_microvolt_per_K": {"300 K": [782, 583, 386, 191], "600 K": [830, 631, 433, 233], "900 K": [860, 661, 463, 264]}, "seebeck_coefficient_with_scattering_by_density_of_states_microvolt_per_K": {"300 K": [745, 547, 350, 172], "600 K": [847, 648, 450, 258], "900 K": [879, 681, 482, 284]}, "seebeck_coefficient_by_axis_microvolt_per_K": {"a": {"300 K": [776, 577, 380, 188], "600 K": [830, 631, 433, 234], "900 K": [859, 660, 462, 263]}, "b": {"300 K": [788, 589, 391, 193], "600 K": [826, 628, 429, 229], "900 K": [850, 651, 453, 253]}, "c": {"300 K": [770, 572, 374, 183], "600 K": [846, 647, 449, 254], "900 K": [903, 705, 507, 312]}}, "conductivity_over_relaxation_time_1e18_per_ohm_m_s": {"300 K": [0.0045, 0.045, 0.45, 4.2], "600 K": [0.0031, 0.031, 0.31, 3.0], "900 K": [0.0025, 0.025, 0.25, 2.4]}, "conductivity_over_relaxation_time_by_axis_1e18_per_ohm_m_s": {"a": {"300 K": [0.0044, 0.044, 0.43, 3.9], "600 K": [0.003, 0.03, 0.3, 2.8], "900 K": [0.0024, 0.024, 0.24, 2.3]}, "b": {"300 K": [0.0077, 0.077, 0.77, 7.2], "600 K": [0.0054, 0.054, 0.54, 5.1], "900 K": [0.0042, 0.042, 0.42, 4.0]}, "c": {"300 K": [0.0015, 0.015, 0.15, 1.3], "600 K": [0.0011, 0.011, 0.1, 0.99], "900 K": [0.00097, 0.0097, 0.097, 0.96]}}, "fermi_level_below_the_valence_band_top_eV": {"300 K": [-0.18, -0.12, -0.06, 0.01], "600 K": [-0.41, -0.29, -0.17, -0.04], "900 K": [-0.65, -0.47, -0.29, -0.11]}, "conductivity_mass_in_electron_masses": {"300 K": [6.2, 6.2, 6.3, 6.8], "600 K": [9.0, 9.0, 9.0, 9.5], "900 K": [11, 11, 11, 12]}, "seebeck_mass_in_electron_masses": {"300 K": [9.3, 9.3, 9.3, 8.9], "600 K": [6.8, 6.8, 6.7, 6.4], "900 K": [5.7, 5.7, 5.7, 5.5]}, "highest_power_factor_over_relaxation_time_1e10_W_per_m_K2_s": {"300 K": 15, "600 K": 16, "900 K": 17}, "doping_at_that_power_factor_per_cm3": {"300 K": 1e+21, "600 K": 1e+21, "900 K": 1e+21}, "seebeck_coefficient_at_that_power_factor_microvolt_per_K": {"300 K": 191, "600 K": 233, "900 K": 264}, "gap_of_these_bands_eV": 4.83}, "ground_state": {"method": "r²SCAN", "program": "dft", "energy_above_hull_meV_per_atom": 0, "magnetic_order": "none"}, "notes_on_the_results": {"notes": ["The holes are so heavy that they may hop rather than move in bands, which the calculation assumes.", "The bands have a gap of 4.83 eV, against a gap of 4.83 eV without spin–orbit coupling.", "Within 0.3 eV of their top, the valence bands have maxima at Γ (one valley), at Γ (one valley, 0.03 eV lower), at the zone-boundary point k = (0.5, 0, 0.5) (one valley, 0.04 eV lower), at the zone-boundary point k = (0.5, 0.5, 0) (one valley, 0.06 eV lower) and further off at other points. Here k is in the reciprocal axes of the conventional cell. Valleys with a barrier of under 15 meV between them count as one. Where two bands cross, the interpolation can make the crossing look like a valley.", "The sums count the calculated bands' states within 1.2 eV of the band edges, with BoltzTraP2's limit on the Fermi function's argument (fd._FD_XMAX) set to 60. For the second set, our script finds the mean squared velocity at each energy in bins of 0.005 meV, on up to eight randomly shifted k-meshes.", "BoltzTraP2 interpolated the bands from 300 k-points that symmetry leaves distinct, and misses further points near the edges by about 1 meV. The crystal's lattice planes lie up to 8.3 Å apart, so each k-point near a band edge was put on a line of 12 across the zone, at right angles to those planes. As a check, the sums were repeated with lines of half as many, and with a Fourier series that is smoother from one line to the next, each time with other random shifts. That changes the given tables of Seebeck coefficients and conductivities by 5% or less, with a coefficient's size taken as at least 86 μV/K and at most 500.", "The highest power factor is sought among the dopings of 10¹⁷ to 10²¹ per cm³ that give the coefficient the carriers' own sign, and leave the Fermi level within 0.5 eV of the gap. At 300, 600 and 900 K it is still rising at one of those limits."]}, "run_times": {"this_property": ["r²SCAN+SOC single point with band energies, 3 runs (32 atoms, 24 k-points): from 32 s (bands at 28 k-points) to 43 s (bands at 63 k-points) on 16 vCPUs (AMD EPYC), summing to 1.8 min.", "r²SCAN+SOC single point with band energies, 2 runs (32 atoms, 24 k-points): 3.2 min (bands at 106 k-points) and 4.5 min (bands at 107 k-points) on 16 vCPUs (Intel Xeon).", "BoltzTraP2, band interpolation and Boltzmann transport, 3 runs (32 atoms, 23 bands): from 23 s (300 irreducible k-points) to 28 s (210 irreducible k-points) on 4 vCPUs (AMD EPYC), summing to 77 s.", "BoltzTraP2, band interpolation and search for valleys (32 atoms, 23 bands, 93 irreducible k-points): 2 s on 4 vCPUs (AMD EPYC).", "Together these used 2.6 vCPU-hours."]}}